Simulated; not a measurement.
{"film": "Rh", "face": "Rh(111)", "precursor": "Rh(acac)(CO)2", "co_reactants": ["Si2H6"], "abbreviations": {"Hacac": "acetylacetone (enol), C5H8O2", "acac": "acetylacetonate, C5H7O2"}, "about": "A calculated cycle of thermal atomic layer deposition (ALD), in growth on one face of the film itself, so it says nothing of nucleation on another material. Its values are calculated, and use a measurement only where they say so. The precursor and the process may never have been tried, and volatility wasn't calculated. * marks an adsorbed species, (g) a gas and (s) a solid. Formulas show which atoms are joined, and no multiple bonds.", "caveat": "In rev-vdW-DF2's tests of this slab with Cl, CO and an adatom, a finer k-mesh than the energies' moved an energy of adsorption by up to 0.01 eV (0.6%), a wider cell (where the site was the same) by 0.04 eV (2.1%), and more held layers by 0.06 eV (3.0%), where the percentages are of those energies' mean size. The clean slab has no moment in rev-vdW-DF2, but r²SCAN+rVV10 has a magnetic state that is 3 meV an atom lower, which isn't used.", "series": ["Thermal ALD on Rh(111) with Si2H6, in which the metal's precursor changes", "Thermal ALD on Rh(111) from Rh(acac)(CO)2, in which the co-reactant changes", "Thermal ALD from Rh(acac)(CO)2 and Si2H6, in which the film or its face changes"], "conditions": "Rh(acac)(CO)2 at 10 Pa for 2 s, then Si2H6 at 100 Pa for 10 s, each followed by 5 s in vacuum.", "method": {"slab": "The slab was cut from the crystal at rev-vdW-DF2's lattice (a = 3.811 Å), and is 6.6 Å thick, with its lowest 50% of atoms held.", "dft": "Plane-wave PAW DFT in our DFT code. Each adsorbed fragment and each step was calculated alone on a slab about 11 to 14 Å wide. Learned potentials proposed poses and paths, and rev-vdW-DF2 gave the structures and the adsorbates' harmonic vibrations. r²SCAN+rVV10, optB88-vdW and RPBE are single points on those. optB88-vdW is close kin to rev-vdW-DF2, so their agreement shows little. RPBE has no dispersion, and can leave a molecule unbound on those structures, which acts as a false barrier to its landing, so its kinetics means little for bulky precursors.", "network": "The steps were listed by rule: the loss of each ligand, the scissions of small fragments, chosen transfers of H and of ligands, and the ways to volatile products. A step outside that list may be faster. A metal complex or silane that any of our cycles doses is taken only in the pose in which it lands, even where a step makes it on the face. Some have a form that is lower by 0.2 to about 2 eV, so such a step can be far too slow. A larger ligand breaks down only by the one or two routes that a rough search with the learned potential PET-MAD found easiest, and takes H in one order. That choice matters: for one Ru precursor, adding other cycles' carbon fragments cut the growth 7 to 600 times, and the precursor's own deposition thousands of times.", "rates": "Harmonic transition-state theory, on the adsorbates' own modes less a saddle's lowest, with those under 50 cm⁻¹ raised to that, and ideal gases with their full entropy. There's no tunnelling, and equivalent paths count once. Diffusion and a molecule's landing in its adsorbed state are assumed to have no barrier. An atom joins or leaves a solid, with no barrier, as a bare adatom. On a flat face a lone one usually lies well above the solid, so the last ligand may leave more easily at a real step or island. A metal atom can also do so with one of the face's O, as at a kink, and in a further run with one halogen. Either can give etching, which may or may not be real. Where DFT's layers of a compound film's own elements, or of Al or Zn, gather into islands, atoms also pass straight between those and the solids, which can speed etching as well as growth, though a step's values are a lone adatom's. Other atoms first have to leave theirs.", "simulation": "Our own mean-field rate equations, with 15 sites a nm² and nothing fitted to measurements, ran from the clean face for up to 100 cycles. Residues can go on building up for thousands, so even a growth that isn't marked as still changing may later fall, or stop. By-products never return, one with a metal, Si or B but no C or H leaves no faster than its vapour pressure in that functional allows (where it isn't also a reactant, and the calculated solids and 100 Pa of O2 can make it up; RPBE's is often many powers of ten above the others', and can give false etching), and the face keeps its structure. In a cycle, residues stay on top and block the face, and a solid that their chemical potentials favour is only noted. The precursor was also run by itself, on the steps that all its cycles on this face share, and once more with its metal's carbides, nitrides, oxides and phosphides free to grow and one atomic layer of the film within reach. Any carbon of its own can also become graphite, with no barrier, in a third such run, and in no other. In those three its own O, and its N except on a nitride, are crowded as its other fragments are. No other solid has a surface of its own, so the model can miss the growth of an oxide that ends a real window. The cycles ended sooner only where they repeated exactly, or were very slow to integrate. Any others are marked as still changing if their deposit varied by over 5% plus 0.005 atoms a nm² in the last 30, unless they swing. A swing's mean can depend on the time steps. Si or B that nothing takes up stays adsorbed, so its dose limits itself by assumption. Bare foreign adatoms that are under 1e-20 a site name no solid, unless the face also holds islands of them, or bare carbon chains.", "crowding": "A fragment's binding weakens as in DFT's layers of it, or of one with the same two or more atoms other than H, and steeply beyond the densest, which a small cell can make too sharp for a large ligand. Any other, and NH3, is raised by the layer's spreading pressure times its van der Waals footprint, and if it's volatile by at most its binding. Any attraction in DFT's layers is left out, unless single atoms gather into islands. A gas with a calculated vapour pressure counts as volatile above 1e-4 Pa, a sharp switch that can itself start or stop the growth. Only this cycle's own layers lend their curves, so another cycle on this face may crowd the same fragment differently. A molecule that may lie on top of the layer takes almost no room, so one that evaporates slowly can pile up past a layer. A metal complex's saddle is raised as its reactants are, and any other by the mean of its two sides. There are no hydrogen bonds between unlike species, so NH3 and H2O are hindered too much. In 5678 of our rev-vdW-DF2 calculations of a fragment or a saddle in a layer of another, made after this rule was chosen, the mean rise was 0.52 eV, and 0.80 eV by this rule, whose mean error was 0.50 eV (77% of the rises' mean size). 40% of those layers were of O, CO, Cl or F, and 75% on pure metals. A full layer can jam, since a step's products need their whole size in it, which can give a false lack of growth. Growth can be very sensitive to those sizes: making one residue 7% smaller cut one cycle's a hundredfold, and giving fragments that differ only in H their own sizes, in place of one, moved some onsets by over 200 K, in several functionals alike. The model also assumes that H crowds only H, that bare metal atoms crowd only each other, that a co-reactant's own O, N, halogen, Si, B, Al or Zn species crowd only each other (but for O beside a halide or oxide precursor), and that all the rest crowd each other. In DFT's layers those groups do crowd each other. The assumption stands in for a real layer's defects and for reactions on top of it, so the groups' amounts can add up to more than a real face holds. One further run has a single group. Where a layer was calculated in two cells, and its lone fragment binds more strongly in the wider one than in the narrower, that gain is left out, as is any smaller repulsion."}, "checks_against_measurements": ["This model missed our pass mark against published processes (70% of each outcome right, and temperatures within 50 K, better than guessing their median and 75% in order). So did an earlier version, whose cases guided its changes. It ran at its own doses, on flat faces, and is fitted to no case, but wasn't built blind to any. Growth counted, self-limited or not, at any temperature that the paper tried, unless one foreign solid stayed favoured. The figures are rev-vdW-DF2's. Its new cases are too few for a pass. Of 6 processes that grew the metal, it grew it in 3, but all of those are just old cases with one more dose. In 6 that grew an oxide or a nitride, it grew no metal, but nothing else either. For 7 precursors, its temperatures of decomposition were a mean 219 K from the published ones (42% of the absolute temperature; +162 K with its sign), or 120 K (23%; +40 K) if their carbon can become graphite, against 85 K for guessing their median. Many of the published ones are only upper bounds, and one is disputed. On the old cases, which are no test of the changes, it grew the metal in 19 of the 24 that did (RPBE in 4, and rev-vdW-DF2 in 2 if every adsorbate crowds every other), and wrongly in 3 of the 11 that didn't. It was off by 78 K (16%; +58 K) in 18 lowest reported temperatures of growth, against 47 K for guessing, and by 267 K (50%; +255 K) in 8 of decomposition, or 126 K (24%; +37 K) with graphite, against 86 K. Temperatures outside 50 to 650 °C count as those ends, and without graphite 9 of the 15 precursors didn't decompose below 650 °C. Most of the processes that grew the metal burn the ligands of Ru, Rh or Ir, and none confirms the model's growth from a chloride, or of a silicide or an aluminide.", "Against the tabulated enthalpies of 26 whole reactions of 12 precursors (halides, carbonyls and RuO₄), for each molecule of precursor, the mean absolute error was 1.57 eV (47% of the mean size) in rev-vdW-DF2, 1.59 (47%) in r²SCAN+rVV10, 1.94 (57%) in optB88-vdW and 1.76 (52%) in RPBE. Every one was too far uphill in every method, so the methods' spread doesn't show this error. VASP repeated three of them in all but RPBE, and was a further 0.05 to 0.36 eV uphill (2% to 13% of the error). In rev-vdW-DF2, 93 differences between them of over 0.3 eV (5.1 on average) were 15% off, and 95% had the right sign. So rev-vdW-DF2 missed our pass mark (0.5 eV and 15%). For 3 that burn two precursors' ligands, the mean absolute error was 5.53 eV (8.9% of the mean size) in rev-vdW-DF2, 4.46 (7.1%) in r²SCAN+rVV10, 5.67 (9.1%) in optB88-vdW and 4.88 (7.8%) in RPBE. So rev-vdW-DF2 missed our pass mark (the same).", "Against 15 barriers of small molecules on Ru, Rh, Ir and NiAl, derived from measurements (three are those of functionals that match molecular beams, one of them RPBE), the mean absolute error was 0.41 eV (46% of the mean size) in rev-vdW-DF2, 0.50 (55%) in r²SCAN+rVV10, 0.35 (39%) in optB88-vdW and 0.16 (18%) in RPBE. On average rev-vdW-DF2 put the 7 from the gas 0.56 eV (77%) too low, the 5 splittings on the surface 0.29 eV (31%) too low and the 3 recombinations 0.28 eV (22%) too high. In rev-vdW-DF2, 29 differences between them of over 0.2 eV (0.87 on average) were 58% off, and 86% had the right sign. So rev-vdW-DF2 missed our pass mark (0.2 eV and 25%, with differences under 50% off and 85% right in sign). RPBE met it. Trends between faces are barely tested. No measured case had a halogen, a precursor or a large ligand, or was on Mo or a silicide.", "Against 9 binding energies of H, O and small molecules on Ru, Rh and Ir, derived from measurements, the mean absolute error was 0.33 eV (29% of the mean size) in rev-vdW-DF2, 0.49 (43%) in r²SCAN+rVV10, 0.33 (29%) in optB88-vdW and 0.29 (25%) in RPBE. In rev-vdW-DF2, all of them were too strong. RPBE's error is mostly that of NH₃ and two alkanes, which it binds too weakly or not at all. In rev-vdW-DF2, 7 differences between them of over 0.2 eV (0.61 on average) were 25% off, and 100% had the right sign. So rev-vdW-DF2 missed our pass mark (0.2 eV and 25%, with differences under 50% off and 85% right in sign). Trends between faces are barely tested. No measured case had a halogen, a precursor or a large ligand, or was on Mo or a compound."], "this_network": {"fragments": 66, "steps": {"with a saddle": 86, "with no saddle on their lowest proposed path": 3, "with an estimated top": 2, "dropped, since a fragment of theirs falls apart by itself": 4}, "layers": 13}, "how_steps_are_given": "Each functional's list is the reaction energy and the barrier (electronic, in eV), and log10 of the rate constant per second at 200, 300 and 400 °C. All are for the bare face, and count from reactants that lie apart, so crowding changes them. A rate is the constant times each reactant's coverage, and a landing's is for one site at its dose's pressure. The bonds and the prefactor are rev-vdW-DF2's, and the prefactor goes with the electronic barrier at 300 °C. The lists of fastest steps rank only scissions, chosen transfers and desorption, and not additions or most other reverse steps, which may be faster.", "cycle": {"simulation": "rev-vdW-DF2's at 250 °C", "outcome": "unlimited growth, with solid SiC favoured", "its last cycle's balance for each Rh atom, to two figures, without traces but with side reactions, which an endless supply of gas can make huge": "Rh(acac)(CO)2(g) → Rh(s) + 0.4 CH2CO(g) + 1.3 C2H2(g) + 3.6 CO(g) + 1.8 H2(g)", "route": "One closed route along that cycle's net flows, for one unit of Rh. Others run beside it, so its net reaction needn't be the balance. On balance this route takes up no Si2H6.", "net": {"reaction": "Rh(acac)(CO)2(g) → Rh(s) + 3/2 C2H2(g) + 4 CO(g) + 2 H2(g)", "electronic energy, and free energy at 200, 300 and 400 °C with each gas at 1 bar, in eV": {"rev-vdW-DF2": [8.03, 2.73, 1.8, 0.86], "r²SCAN+rVV10": [8.67, 3.37, 2.44, 1.5], "optB88-vdW": [7.82, 2.52, 1.59, 0.65], "RPBE": [7.28, 1.98, 1.04, 0.11]}, "agreement": "The functionals agree on the sign at 300 °C, where they differ by up to 1.40 eV, or 82% of its mean size.", "by_other_methods": {"about": "Enthalpy at 298 K, partly from measurement. The gases and the solid's free atoms are in each method, in Gaussians, with rev-vdW-DF2's vibrations. The atoms condense by their elements' measured enthalpies of sublimation (CRC Handbook, 2000), and a compound forms from its elements in rev-vdW-DF2. It has no spin–orbit coupling, whose lowering of a heavy atom would put deposition further downhill. No rate or simulation uses it. Against the tabulated enthalpies of 12 reductions of gaseous halides and oxides by H₂, the mean absolute error was 0.46 eV (20% of the mean size) in ωB97M-V, 0.55 (23%) in ωB97M(2) and 0.35 (15%) in CCSD(T). So ωB97M-V missed our pass mark (0.5 eV and 15%). On the 26 reactions by which the slabs' methods were checked, the mean absolute error was 0.72 eV (21% of the mean size) in ωB97M-V, 0.85 (25%) in ωB97M(2) and 0.32 (9.4%) in CCSD(T). On the 3 that burn ligands, the mean absolute error was 1.68 eV (2.7% of the mean size) in ωB97M-V, 1.68 (2.7%) in ωB97M(2) and 0.32 (2.1%) in CCSD(T) (on the 1 that gave a value). No scored case had Rh or Ir.", "enthalpy_at_25_°C_eV": {"CCSD(T)": 5.59, "ωB97M-V": 5.53, "ωB97M(2)": 6.01}}}, "doses": [{"dose": "Rh(acac)(CO)2", "sum": "Rh(acac)(CO)2(g) → Rh(s) + 3/2 C2H2(g) + 4 CO(g) + 2 H2(g)", "steps": [{"step": "Rh(acac)(CO)2(g) → Rh(acac)(CO)2*", "rev-vdW-DF2": [-3.27, 0.0, 3.7, 3.7, 3.6], "r²SCAN+rVV10": [-3.95, 0.0, 3.7, 3.7, 3.6], "optB88-vdW": [-3.27, 0.0, 3.7, 3.7, 3.6], "RPBE": [-0.67, 0.0, 3.7, 3.1, 2.4]}, {"step": "Rh(acac)(CO)2* → Rh(CH3C(O)CHC(CH2)O)(CO)2* + H*", "rev-vdW-DF2": [-0.44, 0.35, 10.5, 10.9, 11.2], "r²SCAN+rVV10": [-0.55, 0.33, 10.7, 11.1, 11.4], "optB88-vdW": [-0.37, 0.43, 9.6, 10.2, 10.6], "RPBE": [-0.31, 0.42, 9.7, 10.3, 10.7], "bonds_at_the_saddle": "C–H 1.41 Å", "log10_prefactor": 14.0}, {"step": "Rh(CH3C(O)CHC(CH2)O)(CO)2* → Rh(CO)2* + CH3C(O)CHC(CH2)O*", "note": "Its top is the highest of several saddles.", "rev-vdW-DF2": [0.36, 1.0, 3.4, 5.2, 6.5], "r²SCAN+rVV10": [0.27, 1.09, 2.4, 4.4, 5.8], "optB88-vdW": [0.47, 1.01, 3.3, 5.2, 6.5], "RPBE": [0.46, 0.9, 4.5, 6.1, 7.3], "bonds_at_the_saddle": "Rh–O 2.11 Å", "log10_prefactor": 14.0}, {"step": "CH3C(O)CHC(CH2)O* → CH2C(O)CHC(CH2)O* + H*", "rev-vdW-DF2": [-0.4, 0.26, 10.7, 10.9, 11.1], "r²SCAN+rVV10": [-0.52, 0.2, 11.3, 11.4, 11.6], "optB88-vdW": [-0.29, 0.39, 9.3, 9.8, 10.2], "RPBE": [-0.12, 0.52, 7.9, 8.7, 9.2], "bonds_at_the_saddle": "C–H 1.44 Å", "log10_prefactor": 13.2}, {"step": "CH2C(O)CHC(CH2)O* → CH2C(O)CHC(CH)O* + H*", "rev-vdW-DF2": [0.54, 1.13, 3.2, 5.1, 6.4], "r²SCAN+rVV10": [0.63, 1.24, 2.0, 4.1, 5.5], "optB88-vdW": [0.62, 1.2, 2.4, 4.4, 5.8], "RPBE": [0.38, 0.99, 4.7, 6.3, 7.4], "bonds_at_the_saddle": "C–H 1.58 Å", "log10_prefactor": 15.0}, {"step": "CH2C(O)CHC(CH)O* → CH2C(O)CHCO* + CH*", "rev-vdW-DF2": [-0.68, 0.52, 7.8, 8.7, 9.4], "r²SCAN+rVV10": [-0.86, 0.52, 7.8, 8.7, 9.4], "optB88-vdW": [-0.59, 0.6, 7.0, 8.1, 8.8], "RPBE": [-0.45, 0.65, 6.4, 7.6, 8.4], "bonds_at_the_saddle": "C–C 1.82 Å", "log10_prefactor": 13.3}, {"step": "CH2C(O)CHCO* → CH2C(CH)O* + CO*", "rev-vdW-DF2": [-0.26, 0.82, 5.4, 6.9, 7.9], "r²SCAN+rVV10": [-0.28, 0.91, 4.4, 6.1, 7.3], "optB88-vdW": [-0.23, 0.81, 5.5, 7.0, 8.0], "RPBE": [-0.44, 0.6, 7.7, 8.8, 9.6], "bonds_at_the_saddle": "C–C 1.83 Å", "log10_prefactor": 14.1}, {"step": "CH2C(CH)O* → CH2C(C)O* + H*", "rev-vdW-DF2": [-0.1, 0.45, 10.3, 10.9, 11.4], "r²SCAN+rVV10": [-0.17, 0.56, 9.1, 10.0, 10.6], "optB88-vdW": [-0.02, 0.47, 10.1, 10.8, 11.3], "RPBE": [-0.04, 0.23, 12.6, 12.9, 13.1], "bonds_at_the_saddle": "C–H 1.55 Å", "log10_prefactor": 14.9}, {"step": "Rh(CO)2* → Rh(CO)* + CO*", "rev-vdW-DF2": [0.16, 0.29, 10.0, 10.6, 11.0], "r²SCAN+rVV10": [0.25, 0.35, 9.4, 10.1, 10.5], "optB88-vdW": [0.13, 0.24, 10.6, 11.0, 11.4], "RPBE": [0.0, 0.12, 11.8, 12.0, 12.2], "bonds_at_the_saddle": "Rh–O 3.14 Å", "log10_prefactor": 13.1}, {"step": "CH2C(C)O* → CH2CO* + C*", "rev-vdW-DF2": [-0.29, 0.55, 8.4, 9.3, 10.0], "r²SCAN+rVV10": [-0.39, 0.65, 7.3, 8.5, 9.3], "optB88-vdW": [-0.27, 0.54, 8.5, 9.4, 10.1], "RPBE": [-0.27, 0.39, 10.1, 10.8, 11.2], "bonds_at_the_saddle": "C–C 1.99 Å", "log10_prefactor": 14.2}, {"step": "CH2CO* → CHCO* + H*", "rev-vdW-DF2": [-0.17, 0.5, 9.6, 10.3, 10.8], "r²SCAN+rVV10": [-0.14, 0.56, 8.9, 9.7, 10.3], "optB88-vdW": [-0.12, 0.55, 9.0, 9.8, 10.4], "RPBE": [-0.26, 0.4, 10.6, 11.2, 11.6], "bonds_at_the_saddle": "C–H 1.54 Å", "log10_prefactor": 14.7}, {"step": "CHCO* → CO* + CH*", "rev-vdW-DF2": [-1.19, 0.24, 11.0, 11.4, 11.7], "r²SCAN+rVV10": [-1.33, 0.2, 11.4, 11.8, 12.0], "optB88-vdW": [-1.13, 0.32, 10.1, 10.7, 11.0], "RPBE": [-1.11, 0.31, 10.2, 10.8, 11.1], "bonds_at_the_saddle": "C–C 1.59 Å", "log10_prefactor": 13.5}, {"step": "Rh(CO)* → Rh* + CO*", "rev-vdW-DF2": [0.14, 0.35, 9.2, 9.9, 10.3], "r²SCAN+rVV10": [0.17, 0.31, 9.6, 10.2, 10.6], "optB88-vdW": [0.18, 0.34, 9.3, 9.9, 10.4], "RPBE": [0.25, 0.42, 8.5, 9.3, 9.8], "bonds_at_the_saddle": "Rh–C 2.54 Å", "log10_prefactor": 12.9}, {"step": "CO* → CO(g)", "times": "4", "rev-vdW-DF2": [2.1, 2.1, -5.7, -1.9, 0.7], "r²SCAN+rVV10": [2.3, 2.3, -7.8, -3.7, -0.8], "optB88-vdW": [2.0, 2.0, -4.6, -1.0, 1.5], "RPBE": [1.58, 1.58, -0.2, 2.7, 4.6], "log10_prefactor": 16.6}, {"step": "C* + H* → CH*", "rev-vdW-DF2": [-0.28, 0.74, 5.5, 6.9, 7.8], "r²SCAN+rVV10": [-0.17, 0.82, 4.7, 6.2, 7.3], "optB88-vdW": [-0.35, 0.74, 5.5, 6.9, 7.9], "RPBE": [-0.37, 0.73, 5.6, 7.0, 8.0], "bonds_at_the_saddle": "C–H 1.61 Å", "log10_prefactor": 13.4}, {"step": "2 CH* → C2H2*", "times": "3/2", "rev-vdW-DF2": [0.46, 1.14, 0.6, 2.8, 4.3], "r²SCAN+rVV10": [0.57, 1.21, -0.1, 2.1, 3.7], "optB88-vdW": [0.4, 1.13, 0.7, 2.9, 4.4], "RPBE": [0.4, 1.13, 0.8, 2.9, 4.4], "bonds_at_the_saddle": "C–C 2.31 Å", "log10_prefactor": 12.8}, {"step": "C2H2* → C2H2(g)", "times": "3/2", "rev-vdW-DF2": [2.86, 2.86, -13.0, -7.8, -4.2], "r²SCAN+rVV10": [3.15, 3.15, -16.1, -10.4, -6.4], "optB88-vdW": [2.71, 2.71, -11.5, -6.6, -3.1], "RPBE": [2.1, 2.1, -5.0, -1.2, 1.5], "log10_prefactor": 17.3}, {"step": "2 H* → H2*, with no saddle by assumption", "times": "2", "note": "Many starts of H2* fell apart as they relaxed on the learned potential PET-MAD, so the simulation lets it split and rejoin with no saddle, beside any path that has one. DFT didn't test that.", "reaction_energy_eV": {"rev-vdW-DF2": 0.57, "r²SCAN+rVV10": 0.62, "optB88-vdW": 0.53, "RPBE": 0.53}}, {"step": "H2* → H2(g)", "times": "2", "rev-vdW-DF2": [0.47, 0.47, 9.4, 10.2, 10.7], "r²SCAN+rVV10": [0.65, 0.65, 7.4, 8.6, 9.3], "optB88-vdW": [0.39, 0.39, 10.3, 10.9, 11.3], "RPBE": [0.22, 0.22, 12.0, 12.3, 12.6], "log10_prefactor": 14.3}, {"step": "Rh* → Rh(s)", "reaction_energy_eV": {"rev-vdW-DF2": -1.55, "r²SCAN+rVV10": -1.62, "optB88-vdW": -1.47, "RPBE": -1.36}}]}]}, "competing_reactions": {"fastest_steps_of_each_reactant_and_ligand": {"Rh(acac)(CO)2*": [{"step": "Rh(acac)(CO)2* → Rh(acac)(CO)* + CO*", "rev-vdW-DF2": [-0.12, 0.24, 10.6, 11.0, 11.3], "r²SCAN+rVV10": [-0.1, 0.23, 10.6, 11.1, 11.4], "optB88-vdW": [-0.08, 0.25, 10.5, 10.9, 11.3], "RPBE": [-0.17, 0.24, 10.6, 11.0, 11.3], "bonds_at_the_saddle": "Rh–C 2.66 Å", "log10_prefactor": 13.1}, {"step": "Rh(acac)(CO)2* → Rh(CH3C(O)CHC(CH2)O)(CO)2* + H*", "values": "as above"}, {"step": "Rh(acac)(CO)2* → Rh(CO)2* + acac*", "note": "Its top is the highest of several saddles.", "rev-vdW-DF2": [0.21, 0.96, 3.4, 5.1, 6.4], "r²SCAN+rVV10": [0.13, 0.95, 3.4, 5.2, 6.4], "optB88-vdW": [0.35, 0.98, 3.1, 4.9, 6.2], "RPBE": [0.41, 0.9, 4.0, 5.6, 6.8], "bonds_at_the_saddle": "Rh–O 2.63 Å", "log10_prefactor": 13.6}, {"step": "Rh(acac)(CO)2* → Rh(acac)(CO)2(g)", "rev-vdW-DF2": [3.27, 3.27, -15.3, -9.2, -5.0], "r²SCAN+rVV10": [3.95, 3.95, -22.5, -15.2, -10.1], "optB88-vdW": [3.27, 3.27, -15.3, -9.3, -5.0], "RPBE": [0.67, 0.67, 12.4, 13.1, 13.1], "log10_prefactor": 19.5}], "acac*": [{"step": "acac* → CH3C(O)CHC(CH2)O* + H*", "rev-vdW-DF2": [-0.29, 0.39, 10.5, 11.1, 11.4], "r²SCAN+rVV10": [-0.41, 0.32, 11.2, 11.6, 11.9], "optB88-vdW": [-0.25, 0.46, 9.8, 10.4, 10.9], "RPBE": [-0.26, 0.43, 10.1, 10.7, 11.2], "bonds_at_the_saddle": "C–H 1.42 Å", "log10_prefactor": 14.5}], "CO*": [{"step": "CO* → CO(g)", "values": "as above"}, {"step": "CO* → C* + O*", "rev-vdW-DF2": [0.96, 2.8, -16.9, -11.8, -8.2], "r²SCAN+rVV10": [0.79, 2.83, -17.2, -12.1, -8.4], "optB88-vdW": [1.0, 2.84, -17.4, -12.2, -8.5], "RPBE": [1.24, 3.04, -19.5, -13.9, -10.0], "bonds_at_the_saddle": "C–O 1.86 Å", "log10_prefactor": 12.8}]}, "the_precursor_alone": {"about": "One dose and purge of the precursor on the clean face at 400 °C, in rev-vdW-DF2's simulation.", "gases_given_off_less_taken_up_per_nm2": {"CO(g)": 180, "H2(g)": 93, "C2H2(g)": 57, "Rh(acac)(CO)2(g)": -51, "CH2CO(g)": 30}, "left_on_each_nm2": {"C2*": 4.8, "C*": 1.1, "CHC*": 0.07}, "one_of_its_routes": "Rh(acac)(CO)2(g) → Rh(s) + CH2CO(g) + C2H2(g) + 3 CO(g) + 3/2 H2(g)", "steps": [{"step": "Rh(acac)(CO)2(g) → Rh(acac)(CO)2*", "values": "as above"}, {"step": "Rh(acac)(CO)2* → Rh(CH3C(O)CHC(CH2)O)(CO)2* + H*", "values": "as above"}, {"step": "Rh(CH3C(O)CHC(CH2)O)(CO)2* → Rh(CO)2* + CH3C(O)CHC(CH2)O*", "values": "as above"}, {"step": "CH3C(O)CHC(CH2)O* → CH2C(O)CHC(CH2)O* + H*", "values": "as above"}, {"step": "CH2C(O)CHC(CH2)O* → CH2C(O)CHC(CH)O* + H*", "values": "as above"}, {"step": "CH2C(O)CHC(CH)O* → CH2C(O)CHCO* + CH*", "values": "as above"}, {"step": "CH2C(O)CHCO* → CH2C(CH)O* + CO*", "values": "as above"}, {"step": "CH2C(CH)O* → CH2C(C)O* + H*", "values": "as above"}, {"step": "Rh(CO)2* → Rh(CO)* + CO*", "values": "as above"}, {"step": "CH2C(C)O* → CH2CO* + C*", "values": "as above"}, {"step": "CH2CO* → CH2CO(g)", "rev-vdW-DF2": [1.78, 1.78, -0.5, 2.7, 4.9], "r²SCAN+rVV10": [2.08, 2.08, -3.7, 0.0, 2.6], "optB88-vdW": [1.71, 1.71, 0.2, 3.3, 5.4], "RPBE": [0.81, 0.81, 9.8, 11.2, 12.1], "log10_prefactor": 18.3}, {"step": "Rh(CO)* → Rh* + CO*", "values": "as above"}, {"step": "CO* → CO(g)", "times": "3", "values": "as above"}, {"step": "C* + H* → CH*", "values": "as above"}, {"step": "2 CH* → C2H2*", "values": "as above"}, {"step": "C2H2* → C2H2(g)", "values": "as above"}, {"step": "2 H* → H2*", "times": "3/2", "rev-vdW-DF2": [0.57, 0.59, 7.6, 8.9, 9.8], "r²SCAN+rVV10": [0.62, 0.63, 7.1, 8.5, 9.4], "optB88-vdW": [0.53, 0.57, 8.1, 9.3, 10.1], "RPBE": [0.53, 0.55, 8.1, 9.3, 10.1], "bonds_at_the_saddle": "H–H 1.17 Å", "log10_prefactor": 14.1}, {"step": "H2* → H2(g)", "times": "3/2", "values": "as above"}, {"step": "Rh* → Rh(s)", "values": "as above"}]}, "by_thermodynamics": {"about": "Each reactant's most favourable overall reaction by itself or with the film, whatever its rate, among the calculated solids and this network's gases, by rev-vdW-DF2's free energy at 300 °C.", "Rh(acac)(CO)2": {"reaction": "Rh(acac)(CO)2(g) → Rh(s) + 13/4 C(s) + 2 CO2(g) + 7/4 CH4(g)", "electronic energy, and free energy at 200, 300 and 400 °C with each gas at 1 bar, in eV": {"rev-vdW-DF2": [-2.56, -4.16, -4.47, -4.76], "r²SCAN+rVV10": [-2.56, -4.16, -4.46, -4.75], "optB88-vdW": [-2.48, -4.07, -4.38, -4.67], "RPBE": [-2.2, -3.8, -4.1, -4.4]}, "agreement": "The functionals agree on the sign at 300 °C, where they differ by up to 0.37 eV, or 9% of its mean size."}, "Si2H6": {"reaction": "4 Rh(s) + Si2H6(g) → 2 Rh2Si(s) + 3 H2(g)", "electronic energy, and free energy at 200, 300 and 400 °C with each gas at 1 bar, in eV": {"rev-vdW-DF2": [-4.72, -5.75, -5.93, -6.13], "r²SCAN+rVV10": [-5.0, -6.02, -6.21, -6.4], "optB88-vdW": [-4.33, -5.35, -5.54, -5.74], "RPBE": [-4.35, -5.38, -5.56, -5.76]}, "agreement": "The functionals agree on the sign at 300 °C, where they differ by up to 0.67 eV, or 12% of its mean size."}}, "decomposition_in_the_gas": {"method": "Single points in Gaussian bases in our DFT code, on PBE0-D3(BJ) structures, for the single steps that a search with the learned potential OrbMol-v2 found likeliest. Saddles have transition-state theory's rates, and bonds that break without one a ceiling, from rejoining at every collision. The rates are for 10 Pa of the vapour in 100 Pa of N2, and are forward ones alone, so less is lost where the products rejoin. Surfaces, chains and routes of several steps aren't counted, and can be far faster. Against 5 measured rates of silanes' and aluminium alkyls' eliminations at high pressure, the rates were off by a mean factor of 18.1 in ωB97M-V, 19.8 in PBE0-D3(BJ) and 86.0 in r²SCAN-D4. As free-energy barriers, in ωB97M-V, 8 differences between them of over 0.2 eV (0.68 on average) were 29% off, and 100% had the right sign. So ωB97M-V missed our pass mark (tenfold, with differences under 50% off and 85% right in sign). No transition metal's rate was checked, nor the slowing at low pressure. These rates aren't in the simulation.", "Rh(acac)(CO)2": {"no_result": "It isn't given here."}, "Si2H6": {"fastest_at_400_°C": "Si2H6 → SiH4 + SiH2", "doubts": ["Some of these results are doubtful; see the notes after them."], "log10 of the calculated channels' forward rate per second at 200, 300 and 400 °C": {"ωB97M-V": [-7.6, -3.8, -1.2], "PBE0-D3(BJ)": [-9.8, -5.4, -2.5], "r²SCAN-D4": [-9.9, -5.5, -2.6], "ωB97M(2)": [-8.0, -4.1, -1.5], "CCSD(T)": [-8.0, -4.1, -1.5]}, "notes_on_the_results": {"doubts": ["This molecule is one of the check's. At 327 °C and high pressure, ωB97M-V's rate for single molecules is 25 times too fast."]}}}}, "simulated_growth": {"about": "Simulated every 25 °C. Growth is the metal's atoms a nm² in the last cycle, and counts from 0.15. It's unlimited, as in chemical vapour deposition, if it's over 30 or if a dose of the precursor by itself still deposits over a quarter as much after 200 to 1,900 s of it, on the shared steps, which lack any traps or routes that this cycle's add. That deposit may then still be changing, by tenfold or more. What one reactant deposits otherwise is named at about that share, and etching is a net loss of the metal. Such rates assume an endless supply of gas. Self-limited growth needn't be saturated, since the cycle may clear the residues that stop a reactant by itself. A window is where growth is self-limited, the metal's share of the deposit is within 9 at.% of the film's, the precursor doesn't go on depositing with its residues, and no foreign solid is named. One is named only if it's favoured at the end of every dose (in unlimited growth, of the precursor's), among the elements and the incomplete set of compounds, nearly all binary, that were calculated. The face also has to hold over one atom a nm² of each of its foreign elements, even if only in whole ligands, so a solid may be favoured within a window too. Of several, the one that gains most for each of its atoms is named, though another may be more stable. All four functionals put every checked deposition from a halide, a carbonyl or RuO4 too far uphill, by about half of its enthalpy's mean size, so a lack of growth, or etching, may be false even where they agree.", "doubt": "The precursor's carbon has no sink in the model's main runs, so any that stays shuts the face, and limits the growth by assumption. A lack of deposition by the precursor alone, or a window's upper end, is therefore no sign that it's stable. In the other limit, if its carbon can also become graphite with no barrier, which may be too easy, the precursor alone first goes on depositing at 150 °C in rev-vdW-DF2. Only bare C atoms and chains become graphite, so any other fragments can jam the face, and delay that by over 100 K. Near or below the simulated amounts of CHC*, DFT's layers rebuild the face or react, so their saturation is unsure, and a real face may go on reacting.", "rev-vdW-DF2": {"outcomes": {"50 to 100 °C": "no growth of Rh, with solid Rh3Si4 favoured", "125 to 225 °C": "no growth of Rh, with solid SiC favoured", "250 °C": "unlimited growth, with solid SiC favoured", "275 to 650 °C": "unlimited growth, with solid Si favoured"}, "°C": [100, 150, 200, 250, 300, 350, 400], "Rh in a cycle": [0.013, 0, 0.034, 0.32, 1.6, 11, 46], "Rh from the precursor alone, with no sink for its carbon": [0.0079, 0, 0.009, 0.26, 1.7, 11, 47], "Rh from the precursor alone, if its residues can form solids, and its carbon graphite, with no barrier": [0.013, 1.1, 26, 460, 4900, 30000, 100000], "C left in broken ligands by its first dose": [5.2, 6.8, 14, 12, 11, 11, 11], "at_225_°C_where_the_cycles_give_no_growth": {"left_on_each_nm2": {"Si*": 16, "CHC*": 4.4, "CH*": 1.1, "C2*": 0.81}, "most_limiting_step": "C2H2* → C2H2(g), in the dose and purge of Si2H6. Its barrier on the bare face is 2.86 eV. Made ten times faster both ways, it raises the growth a few cycles later from 0.14 to 0.65, the most of 16 tried that pile up no residue. Over the last 20 of 200 more cycles the mean growth is 0.65 with that haste, and 0.14 without."}}, "r²SCAN+rVV10": {"outcomes": {"50 °C": "no growth of Rh, with solid Rh3Si4 favoured", "75 to 250 °C": "no growth of Rh, with solid Si favoured", "275 to 375 °C": "unlimited growth, with solid Si favoured", "400 to 525 °C": "unlimited growth, with solid SiC favoured", "550 to 650 °C": "unlimited growth, with solid Si favoured"}, "°C": [100, 150, 200, 250, 300, 350, 400], "Rh in a cycle": [0, 0, 0, 0.087, 0.42, 2.2, 14], "Rh from the precursor alone, with no sink for its carbon": [0, 0.029, 0, 0.042, 0.4, 2.4, 14], "Rh from the precursor alone, if its residues can form solids, and its carbon graphite, with no barrier": [0.0082, 0.077, 3.3, 69, 860, 7000, 40000], "C left in broken ligands by its first dose": [8.6, 6.2, 9.4, 14, 12, 12, 12], "at_250_°C_where_the_cycles_give_no_growth": {"left_on_each_nm2": {"Si*": 16, "CHC*": 4.5, "C2*": 1.0, "CH*": 0.88}, "most_limiting_step": "C2H2* → C2H2(g), in the dose and purge of Si2H6. Its barrier on the bare face is 3.15 eV. Made ten times faster both ways, it raises the growth a few cycles later from 0.087 to 0.46, the most of 16 tried that pile up no residue. Over the last 20 of 200 more cycles the mean growth is 0.47 with that haste, and 0.087 without."}}, "optB88-vdW": {"outcomes": {"50 °C": "no growth of Rh, with solid SiC favoured", "75 to 100 °C": "no growth of Rh, with solid Si favoured", "125 to 175 °C": "no growth of Rh, with solid SiC favoured", "200 to 425 °C": "unlimited growth, with solid SiC favoured", "450 to 650 °C": "unlimited growth, with solid Si favoured"}, "°C": [100, 150, 200, 250, 300, 350, 400], "Rh in a cycle": [0.014, 0.0062, 0.33, 2.7, 22, 140, 510], "Rh from the precursor alone, with no sink for its carbon": [0.021, 0, 0.16, 2.5, 22, 140, 510], "Rh from the precursor alone, if its residues can form solids, and its carbon graphite, with no barrier": [0.02, 2.9, 15, 160, 2500, 26000, 120000], "still_changing_in_the_last_cycle": "100 °C", "earlier_cycles_that_did_grow_where_the_last_doesn't,_if_ten_or_more": {"125 °C": 11}, "C left in broken ligands by its first dose": [9.2, 9.7, 15, 12, 11, 10, 10], "at_175_°C_where_the_cycles_give_no_growth": {"left_on_each_nm2": {"Si*": 16, "CH3C*": 5.5, "CHC*": 1.3, "CH*": 0.59}, "most_limiting_step": "C2H2* → C2H2(g), in the dose and purge of Si2H6. Its barrier on the bare face is 2.71 eV. Made ten times faster both ways, it raises the growth a few cycles later from 0.058 to 0.18, the most of 16 tried that pile up no residue. Over the last 20 of 200 more cycles the mean growth is 0.18 with that haste, and 0.058 without."}}, "RPBE": {"outcomes": {"50 to 650 °C": "no growth of Rh, with solid RhSi favoured"}, "°C": [100, 150, 200, 250, 300, 350, 400], "Rh in a cycle": [0, 0, 0, 0, 0, 0, 0], "Rh from the precursor alone, with no sink for its carbon": [0.0064, 0, 0, 0, 0, 0, 0], "Rh from the precursor alone, if its residues can form solids, and its carbon graphite, with no barrier": [0.021, 0.55, 3.9, 23, 150, 210, 120], "C left in broken ligands by its first dose": [1.8, 1.8, 2.5, 3.0, 2.8, 2.6, 2.5], "at_400_°C_where_the_cycles_give_no_growth": {"left_on_each_nm2": {"Si*": 16, "C*": 3.9, "C2*": 0.12}, "most_limiting_step": "The face is still slowly filling with C, of which the doses remove less than they bring."}}, "rev-vdW-DF2, if every adsorbate crowds every other": {"50 to 125 °C": "no growth of Rh, with solid RhSi favoured", "150 to 175 °C": "no growth of Rh, with solid C favoured", "200 to 650 °C": "no growth of Rh, with solid RhSi favoured"}}, "one_simulated_cycle": {"about": "Cycle 100 of rev-vdW-DF2's simulation at 250 °C, on each nm². Only the largest amounts are given.", "doses": [{"dose": "Rh(acac)(CO)2", "gases_given_off_less_taken_up": {"CO(g)": 1.1, "Rh(acac)(CO)2(g)": -0.32, "H2(g)": 0.29, "C2H2(g)": 0.29, "CH2CO(g)": 0.13}, "left_after_its_purge": {"Si*": 16, "CHC*": 4.1, "C2*": 1.2, "CH*": 1.0, "CH3C*": 0.12, "C*": 0.065}}, {"dose": "Si2H6", "gases_given_off_less_taken_up": {"H2(g)": 0.28, "C2H2(g)": 0.12}, "left_after_its_purge": {"Si*": 16, "CHC*": 3.6, "C2*": 1.7, "CH*": 1.0, "C*": 0.11}}]}, "simulated_window_up_to_400_°C": {"rev-vdW-DF2": "none", "r²SCAN+rVV10": "none", "optB88-vdW": "none", "RPBE": "none", "agreement": "No functional has one.", "rev-vdW-DF2, if every adsorbate crowds every other": "none"}}